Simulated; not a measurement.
{"formula": "C17H14FeO3", "space_group": "P-1", "property": "electric field gradients and quadrupole couplings", "method": {"name": "r²SCAN+rVV10", "program": "dft", "known_error": "In our tests on 74 crystals, 83 quadrupole couplings of various elements lay typically 10% from the measured ones, and within 25% four times in five, though small ones can be far off."}, "notes": ["The gradients are for atoms at rest. Vzz is the tensor's principal value of largest size. A coupling is the size of eQVzz/h, for the isotope's tabulated quadrupole moment Q (Stone, IAEA, INDC(NDS)-0833, 2021). A site's number counts its element's sites in the structure's order.", "Our tests had no ²H. Where water or a CH₃, NH₃ or NH₄ group turns, a measured coupling is an average, and can be far smaller.", "The remaining notes are on the crystal's structure and ground state.", "In a crystal of molecules, the gap in r²SCAN+rVV10 was typically 35 to 45% narrower than by G₀W₀ in our tests."], "caution": "Some of these results are doubtful; see the notes after them.", "values": {"sites": {"Fe": {"Vzz_1e21_V_per_m2": -8.0, "asymmetry": 0.38}, "H1": {"Vzz_1e21_V_per_m2": 2.7, "asymmetry": 0.02, "isotope": "2H", "quadrupole_coupling_size_MHz": 0.186, "highest_NQR_line_MHz": 0.141}, "H2": {"Vzz_1e21_V_per_m2": 2.86, "asymmetry": 0.06, "isotope": "2H", "quadrupole_coupling_size_MHz": 0.197, "highest_NQR_line_MHz": 0.151}, "H3": {"Vzz_1e21_V_per_m2": 2.7, "asymmetry": 0.02, "isotope": "2H", "quadrupole_coupling_size_MHz": 0.186, "highest_NQR_line_MHz": 0.141}, "H4": {"Vzz_1e21_V_per_m2": 2.88, "asymmetry": 0.05, "isotope": "2H", "quadrupole_coupling_size_MHz": 0.199, "highest_NQR_line_MHz": 0.152}, "H5": {"Vzz_1e21_V_per_m2": 2.85, "asymmetry": 0.08, "isotope": "2H", "quadrupole_coupling_size_MHz": 0.197, "highest_NQR_line_MHz": 0.151}, "H6": {"Vzz_1e21_V_per_m2": 2.88, "asymmetry": 0.04, "isotope": "2H", "quadrupole_coupling_size_MHz": 0.199, "highest_NQR_line_MHz": 0.151}, "H7": {"Vzz_1e21_V_per_m2": 2.88, "asymmetry": 0.07, "isotope": "2H", "quadrupole_coupling_size_MHz": 0.199, "highest_NQR_line_MHz": 0.153}, "H8": {"Vzz_1e21_V_per_m2": 2.79, "asymmetry": 0.03, "isotope": "2H", "quadrupole_coupling_size_MHz": 0.193, "highest_NQR_line_MHz": 0.146}, "H9": {"Vzz_1e21_V_per_m2": 2.88, "asymmetry": 0.07, "isotope": "2H", "quadrupole_coupling_size_MHz": 0.199, "highest_NQR_line_MHz": 0.152}, "H10": {"Vzz_1e21_V_per_m2": 2.75, "asymmetry": 0.03, "isotope": "2H", "quadrupole_coupling_size_MHz": 0.19, "highest_NQR_line_MHz": 0.144}, "H11": {"Vzz_1e21_V_per_m2": 2.82, "asymmetry": 0.09, "isotope": "2H", "quadrupole_coupling_size_MHz": 0.195, "highest_NQR_line_MHz": 0.151}, "H12": {"Vzz_1e21_V_per_m2": 2.87, "asymmetry": 0.07, "isotope": "2H", "quadrupole_coupling_size_MHz": 0.198, "highest_NQR_line_MHz": 0.152}, "H13": {"Vzz_1e21_V_per_m2": 2.88, "asymmetry": 0.06, "isotope": "2H", "quadrupole_coupling_size_MHz": 0.199, "highest_NQR_line_MHz": 0.152}, "H14": {"Vzz_1e21_V_per_m2": 2.91, "asymmetry": 0.06, "isotope": "2H", "quadrupole_coupling_size_MHz": 0.201, "highest_NQR_line_MHz": 0.154}, "C1": {"Vzz_1e21_V_per_m2": 2.98, "asymmetry": 0.07}, "C2": {"Vzz_1e21_V_per_m2": 2.32, "asymmetry": 0.21}, "C3": {"Vzz_1e21_V_per_m2": 3.2, "asymmetry": 0.12}, "C4": {"Vzz_1e21_V_per_m2": 0.73, "asymmetry": 0.97}, "C5": {"Vzz_1e21_V_per_m2": 2.52, "asymmetry": 0.04}, "C6": {"Vzz_1e21_V_per_m2": 0.87, "asymmetry": 0.75}, "C7": {"Vzz_1e21_V_per_m2": 2.47, "asymmetry": 0.6}, "C8": {"Vzz_1e21_V_per_m2": -6.54, "asymmetry": 0.12}, "C9": {"Vzz_1e21_V_per_m2": -6.59, "asymmetry": 0.1}, "C10": {"Vzz_1e21_V_per_m2": 2.65, "asymmetry": 0.46}, "C11": {"Vzz_1e21_V_per_m2": 2.68, "asymmetry": 0.16}, "C12": {"Vzz_1e21_V_per_m2": 2.9, "asymmetry": 0.25}, "C13": {"Vzz_1e21_V_per_m2": 3.01, "asymmetry": 0.13}, "C14": {"Vzz_1e21_V_per_m2": -6.61, "asymmetry": 0.03}, "C15": {"Vzz_1e21_V_per_m2": 2.8, "asymmetry": 0.23}, "C16": {"Vzz_1e21_V_per_m2": 2.79, "asymmetry": 0.18}, "C17": {"Vzz_1e21_V_per_m2": 2.95, "asymmetry": 0.17}, "O1": {"Vzz_1e21_V_per_m2": 1.2, "asymmetry": 0.12, "Vzz_axis": "at 87° to its shortest bond (to C)", "isotope": "17O", "quadrupole_coupling_size_MHz": 0.742, "highest_NQR_line_MHz": 0.222}, "O2": {"Vzz_1e21_V_per_m2": 1.29, "asymmetry": 0.18, "Vzz_axis": "at 85° to its shortest bond (to C)", "isotope": "17O", "quadrupole_coupling_size_MHz": 0.8, "highest_NQR_line_MHz": 0.238}, "O3": {"Vzz_1e21_V_per_m2": -0.84, "asymmetry": 0.36, "Vzz_axis": "towards a neighbouring C", "isotope": "17O", "quadrupole_coupling_size_MHz": 0.521, "highest_NQR_line_MHz": 0.153}}}, "structure": {"cell": {"a": 7.597, "b": 8.015, "c": 11.819, "alpha": 98.35, "beta": 103.78, "gamma": 102.63}, "sites": [["Fe", "2i", 0.1813, 0.426, 0.2762], ["H", "2i", -0.0128, 0.925, 0.1356], ["H", "2i", 0.0379, 0.2085, 0.0508], ["H", "2i", 0.0716, 0.9446, 0.3383], ["H", "2i", 0.1253, 0.6595, 0.6323], ["H", "2i", 0.1249, 0.3711, 0.5467], ["H", "2i", 0.1912, 0.6834, 0.8561], ["H", "2i", 0.1699, 0.4031, 0.7346], ["H", "2i", 0.2218, 0.0226, 0.147], ["H", "2i", 0.2625, 0.4401, 0.9522], ["H", "2i", 0.2993, 0.0661, 0.3516], ["H", "2i", 0.299, 0.0606, 0.5321], ["H", "2i", 0.4498, -0.0054, 0.7058], ["H", "2i", 0.4498, 0.257, 0.0492], ["H", "2i", 0.4563, 0.9666, 0.0757], ["C", "2i", 0.0451, 0.7197, 0.6823], ["C", "2i", 0.0454, 0.1978, 0.1421], ["C", "2i", 0.0821, 0.7335, 0.8064], ["C", "2i", 0.1031, 0.0415, 0.1795], ["C", "2i", 0.1097, 0.22, 0.3759], ["C", "2i", 0.1511, 0.0594, 0.3147], ["C", "2i", 0.1668, 0.2614, 0.5054], ["C", "2i", 0.1626, 0.5601, 0.1711], ["C", "2i", 0.2445, 0.6079, 0.3954], ["C", "2i", 0.2583, 0.1699, 0.5745], ["C", "2i", 0.2537, 0.3228, 0.7754], ["C", "2i", 0.3075, 0.1986, 0.7037], ["C", "2i", 0.3048, 0.3432, 0.8982], ["C", "2i", 0.398, 0.3801, 0.282], ["C", "2i", 0.4107, 0.0939, 0.7601], ["C", "2i", 0.4095, 0.2393, 0.9529], ["C", "2i", 0.4613, 0.1142, 0.883], ["O", "2i", 0.1476, 0.643, 0.0994], ["O", "2i", 0.2921, 0.7305, 0.4708], ["O", "2i", 0.4659, 0.6614, 0.7173]], "relaxed_in": "r²SCAN+rVV10", "starting_structure": "a measured one from the Crystallography Open Database"}, "ground_state": {"method": "r²SCAN+rVV10", "program": "dft", "energy_above_hull_meV_per_atom": 218, "magnetic_order": "none"}, "notes_on_the_results": {"notes": ["By Löwdin's projections, O1's p orbital along the axis of Vzz holds 1.49 electrons, and the two across it 1.54 each on average; O2's p orbital along the axis of Vzz holds 1.49 electrons, and the two across it 1.54 each on average; O3's p orbital along the axis of Vzz holds 1.57 electrons, and the two across it 1.51 each on average. These counts move charge from anions to cations, so they compare only between sites with like neighbours, and to about 0.03 electron. In our tests an imbalance of under 0.2 electron followed the gradient poorly.", "Where the asymmetry is near 1, Vzz's sign and axis say little.", "The remaining notes are on the crystal's structure and ground state.", "Its volume ends 8% smaller than in the measured structure from which it began. The calculation leaves out thermal and zero-point expansion."]}, "run_times": {"this_property": ["r²SCAN+rVV10 single point with electric field gradients (70 atoms, 75 k-points): 76 s on 16 vCPUs (Intel Xeon).", "r²SCAN+rVV10 single point (70 atoms, 75 k-points): 78 s on 16 vCPUs (Intel Xeon).", "Together these used 41 vCPU-minutes."]}}